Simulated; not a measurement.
{"formula": "RbDy(SeO4)2", "space_group": "P-3", "property": "effective masses", "method": {"name": "r²SCAN without spin–orbit coupling or phonons, as the bare bands' conductivity masses, averaged over each edge's carriers at 300 K", "program": "Our DFT code and BoltzTraP2 26.3.1"}, "notes": ["A carrier's mass is the harmonic mean over directions.", "The distance to the next band is the least at one k-point, among the states within 0.1 eV of the edge.", "Real 4f levels, which are left out, can lie within the gap, and then take the place of a band edge.", "The remaining notes are on the crystal's structure and ground state.", "Dy is calculated as trivalent, with its 4f electrons held in the core, so their moment and levels are left out. Its PAW file is pslibrary's, regenerated with an added f projector that was set by agreement with VASP.", "The gap in r²SCAN is usually too narrow, but the 4f levels that are left out, above all Pr's and Tb's, can really lie inside a wide gap, and make the real one narrower still."], "caution": "Some of these results are doubtful; see the notes after them.", "values": {"electron_mass_mₑ": 0.62, "electron_masses_by_direction_mₑ": {"in the ab plane": 0.59, "along c": 0.68}, "electron_density_of_states_mass_mₑ": 0.6, "effective_density_of_conduction_states_at_300_K_per_cm3": 1.2e+19, "conduction_bottom_at": "Γ", "distance_to_the_next_conduction_band_eV": 1.21, "hole_mass_mₑ": 10, "hole_masses_by_direction_mₑ": {"in the ab plane": 9.0, "along c": 12}, "hole_density_of_states_mass_mₑ": 18, "effective_density_of_valence_states_at_300_K_per_cm3": 1.9e+21, "valence_top_at": "Γ", "distance_to_the_next_valence_band_eV": 0.0}, "structure": {"cell": {"a": 5.408, "c": 8.444}, "sites": [["Rb", "1a", 0, 0, 0], ["Dy", "1b", 0, 0, 0.5], ["Se", "2d", "1/3", "2/3", 0.2668], ["O", "2d", "1/3", "2/3", 0.0758], ["O", "6g", 0.0793, 0.3574, 0.3359]], "relaxed_in": "r²SCAN", "starting_structure": "a calculated one from the Alexandria database"}, "ground_state": {"method": "r²SCAN", "program": "our DFT code", "energy_above_hull_meV_per_atom": 0, "magnetic_order_without_4f_moments": "none"}, "notes_on_the_results": {"notes": ["Two bands meet at the valence top, to within 5 meV."], "on_the_method": {"known_error": "We have no test on bands as narrow as its holes', whose masses depend strongly on the functional, and whose real carriers often hop as small polarons."}}, "run_times": {"this_property": ["Our DFT code, r²SCAN single point with band energies, 2 runs (12 atoms, 48 k-points): 13 s (bands at 1 k-point) and 28 s (bands at 52 k-points) on 4 vCPUs (Intel Xeon).", "Our DFT code, r²SCAN single point with band energies, 4 runs (12 atoms, 48 k-points): from 7 s (bands at 126 k-points) to 21 s (bands at 288 k-points) on 16 vCPUs, summing to 45 s.", "BoltzTraP2, band interpolation and Boltzmann transport (12 atoms, 6 bands, 442 irreducible k-points): 6 s on 4 vCPUs (AMD EPYC).", "Together these used 15 vCPU-minutes."]}}